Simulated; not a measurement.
{"series": "Loss of an alkene from NiPr2 in M(NiPr2)(OMe)3, in the gas", "what_changes": "the central atom, M", "about": "These values are gathered from the members' own records, and the series may have further members that aren't given here. A pair of members is compared in the methods that have both. The methods disagree on it if two put it in opposite orders, each by more than any stated margin, and it's otherwise too close to tell if one is within that margin. Signs are counted likewise. A percentage is null where the mean size is within the margin. Agreement between methods doesn't show that they're right.", "quantities": [{"quantity": "the reaction's enthalpy at 298 K, in kJ/mol", "methods_and_checks": ["Single points, in Gaussian bases, on PBE0-D3(BJ) structures, with shared vibrational and spin–orbit terms. CCSD(T) is in a triple-zeta basis, with MP2's correction to quadruple zeta. A member may never have been made. The check that follows covers only the members that are marked as within it. On 16 measured enthalpies of reductive elimination (of H2, CH4, SiH4 or a halogen, mostly from groups 13 and 14), ωB97M-V is off by a mean of 11 kJ/mol (3.7%), and passes the marks that were set beforehand."], "members": [{"member": "Ti(NiPr2)(OMe)3", "ωB97M-V": 72.0, "PBE0-D3(BJ)": 81.4, "r²SCAN-D4": 73.5, "ωB97M(2)": 77.3, "CCSD(T)": 75.8}, {"member": "Zr(NiPr2)(OMe)3", "ωB97M-V": 68.9, "PBE0-D3(BJ)": 78.6, "r²SCAN-D4": 70.2, "ωB97M(2)": 73.0, "CCSD(T)": 70.6}, {"member": "Hf(NiPr2)(OMe)3", "ωB97M-V": 69.6, "PBE0-D3(BJ)": 76.8, "r²SCAN-D4": 69.0, "ωB97M(2)": 74.1, "CCSD(T)": 69.4}, {"member": "Si(NiPr2)(OMe)3", "ωB97M-V": 64.0, "PBE0-D3(BJ)": 70.4, "r²SCAN-D4": 61.3, "ωB97M(2)": 64.3, "CCSD(T)": 60.8}], "agreement": {"margin": 4.0, "all methods": {"on_each_member's_sign": {"agree": 4, "disagree": 0}, "on_each_pair's_order": {"agree": 3, "disagree": 0, "too_close_to_tell": 3}}, "PBE0-D3(BJ) against ωB97M-V": {"on_each_member's_sign": {"agree": 4, "disagree": 0}, "on_each_pair's_order": {"agree": 3, "disagree": 0, "too_close_to_tell": 3}, "mean_difference": 8.18, "mean_absolute_difference_as_percent_of_the_mean_size": 11.9, "mean_absolute_difference_in_changes_between_members_as_percent_of_their_mean_size": 49.0}, "r²SCAN-D4 against ωB97M-V": {"on_each_member's_sign": {"agree": 4, "disagree": 0}, "on_each_pair's_order": {"agree": 3, "disagree": 0, "too_close_to_tell": 3}, "mean_difference": -0.125, "mean_absolute_difference_as_percent_of_the_mean_size": 2.2, "mean_absolute_difference_in_changes_between_members_as_percent_of_their_mean_size": 58.7}, "ωB97M(2) against ωB97M-V": {"on_each_member's_sign": {"agree": 4, "disagree": 0}, "on_each_pair's_order": {"agree": 3, "disagree": 0, "too_close_to_tell": 3}, "mean_difference": 3.55, "mean_absolute_difference_as_percent_of_the_mean_size": 5.2, "mean_absolute_difference_in_changes_between_members_as_percent_of_their_mean_size": 62.3}, "CCSD(T) against ωB97M-V": {"on_each_member's_sign": {"agree": 4, "disagree": 0}, "on_each_pair's_order": {"agree": 3, "disagree": 0, "too_close_to_tell": 3}, "mean_difference": 0.525, "mean_absolute_difference_as_percent_of_the_mean_size": 3.2, "mean_absolute_difference_in_changes_between_members_as_percent_of_their_mean_size": 92.7}}}, {"quantity": "the saddle point's enthalpy over the separate reactants at 298 K, in kJ/mol", "methods_and_checks": ["Single points, in Gaussian bases, on PBE0-D3(BJ) structures, with shared vibrational and spin–orbit terms. CCSD(T) is in a triple-zeta basis, with MP2's correction to quadruple zeta. A member may never have been made. The check that follows covers only the members that are marked as within it. A check on 9 measured activation energies (of β-hydride elimination from alkyls of B, Al and Ga, and of the decay of SiH4, Si2H6 and GeH4) missed its marks, as only 5 gave a saddle in PBE0. With ωB97M-V added for such saddles, 9 of the same cases give one, and ωB97M-V is off by a mean of 10 kJ/mol (6.3%), and most on Si2H6, whose saddle lies under its products. Its changes between like molecules are 83% off, and too few are clear for a verdict."], "members": [{"member": "Ti(NiPr2)(OMe)3", "ωB97M-V": 281.7, "PBE0-D3(BJ)": 274.3, "r²SCAN-D4": 265.1, "ωB97M(2)": 281.5, "CCSD(T)": 281.0}, {"member": "Zr(NiPr2)(OMe)3", "ωB97M-V": 271.6, "PBE0-D3(BJ)": 266.2, "r²SCAN-D4": 259.9, "ωB97M(2)": 273.4, "CCSD(T)": 272.7}, {"member": "Hf(NiPr2)(OMe)3", "ωB97M-V": 281.1, "PBE0-D3(BJ)": 275.2, "r²SCAN-D4": 271.2, "ωB97M(2)": 282.9, "CCSD(T)": 281.3}, {"member": "Si(NiPr2)(OMe)3", "ωB97M-V": 290.3, "PBE0-D3(BJ)": 285.7, "r²SCAN-D4": 279.3, "ωB97M(2)": 292.0, "CCSD(T)": 291.0}], "agreement": {"margin": 4.0, "all methods": {"on_each_member's_sign": {"agree": 4, "disagree": 0}, "on_each_pair's_order": {"agree": 5, "disagree": 0, "too_close_to_tell": 1}}, "PBE0-D3(BJ) against ωB97M-V": {"on_each_member's_sign": {"agree": 4, "disagree": 0}, "on_each_pair's_order": {"agree": 5, "disagree": 0, "too_close_to_tell": 1}, "mean_difference": -5.83, "mean_absolute_difference_as_percent_of_the_mean_size": 2.1, "mean_absolute_difference_in_changes_between_members_as_percent_of_their_mean_size": 15.7}, "r²SCAN-D4 against ωB97M-V": {"on_each_member's_sign": {"agree": 4, "disagree": 0}, "on_each_pair's_order": {"agree": 5, "disagree": 0, "too_close_to_tell": 1}, "mean_difference": -12.3, "mean_absolute_difference_as_percent_of_the_mean_size": 4.4, "mean_absolute_difference_in_changes_between_members_as_percent_of_their_mean_size": 36.7}, "ωB97M(2) against ωB97M-V": {"on_each_member's_sign": {"agree": 4, "disagree": 0}, "on_each_pair's_order": {"agree": 5, "disagree": 0, "too_close_to_tell": 1}, "mean_difference": 1.27, "mean_absolute_difference_as_percent_of_the_mean_size": 0.5, "mean_absolute_difference_in_changes_between_members_as_percent_of_their_mean_size": 10.8}, "CCSD(T) against ωB97M-V": {"on_each_member's_sign": {"agree": 4, "disagree": 0}, "on_each_pair's_order": {"agree": 5, "disagree": 0, "too_close_to_tell": 1}, "mean_difference": 0.325, "mean_absolute_difference_as_percent_of_the_mean_size": 0.2, "mean_absolute_difference_in_changes_between_members_as_percent_of_their_mean_size": 10.4}}}]}